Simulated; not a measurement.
{"formula": "SrYIn", "space_group": "P4/nmm", "property": "Bader charges", "method": {"name": "r²SCAN, with Bader's analysis of the density", "program": "our DFT code", "known_error": "In our tests on over 100 crystals, our DFT code's and VASP's mean charges of an element differed by 0.01 e in the median, and by about 0.3 e at most, in perchlorates, where our DFT code's match a calculation with all the electrons."}, "notes": ["A Bader charge is not an oxidation state: in a salt it's usually smaller, and in an alloy it also counts how the atoms share the space.", "Our own script averages the atoms' charges, and gives any maximum of the density on a bond between two like atoms of a non-metal or metalloid to those atoms.", "Electrons between the atoms, as in an electride, count as an atom's unless the density has a maximum there."], "structure": {"origin_choice": 2, "cell": {"a": 5.206, "c": 7.993}, "sites": [["Sr", "2c", 0.25, 0.25, 0.3591], ["Y", "2a", 0.75, 0.25, 0], ["In", "2c", 0.25, 0.25, 0.78]], "relaxed_in": "r²SCAN", "starting_structure": "a calculated one from the Alexandria database"}, "values": {"mean_charges_e": {"Sr": 1.28, "Y": 1.35, "In": -2.63}, "mean_basin_volumes_Å3": {"Sr": 25.8, "Y": 21.4, "In": 61.1}}, "ground_state": {"method": "r²SCAN", "program": "our DFT code", "energy_above_hull_meV_per_atom": 47, "magnetic_order": "none"}, "run_times": {"this_property": ["Our DFT code, r²SCAN single point with Bader charges (6 atoms, 392 k-points): 17 s on 4 vCPUs (Intel Xeon)."]}}